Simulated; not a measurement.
{"material": "amorphous Ga₀.₈Sr₀.₂O₁.₄ on GaN", "family": "amorphous insulators on GaN and silicon carbide", "design": {"channel": "GaN", "host": "Ga", "guest": "Sr", "share": 0.2, "nitrogen": 0}, "what": "one periodic stack of amorphous Ga₀.₈Sr₀.₂O₁.₄ and GaN(0001), with two interfaces", "formula": "Ga160Sr10H18N120O79", "method": "Quenched from the melt with the learned potential PET-MAD, and partly relaxed in r²SCAN with the channel's inner planes held. The barriers use this stack's line-up, HSE06 edges for the channel, and dielectric-dependent PBE0 edges for the vibrating glass. The channel is two mirrored halves, whose backs are capped with hydrogen and face each other across a gap.", "check_against_measurements": {"summary": "Barriers for holes were compared with 18 photoemission values from three groups, mostly of simple oxides on GaN. A change of insulator within one group's values was 0.63 eV off, against 1.03 eV for predicting no change, but among the metal oxides alone it was hardly better than predicting no change. Barriers for electrons failed the same check (1.6 eV off, no better than no change), and oxynitrides, the interface's own dipole and the other properties are unchecked.", "properties": {"barrier for holes": {"bar": "missed, with an error in a change of 0.63 eV, where 0.5 was allowed and predicting no change gives 1.03", "least_change_taken_as_resolved": "0.65 eV"}}, "failed": {"barrier for electrons": "an error in a change of 1.63 eV, against a bar of 0.50 and 1.60 for predicting no change"}}, "known_limit": "Against 12 measured cases on GaN and SiC, ten of this method's conduction edges were within about 0.8 eV, as often high as low. MgO's was about 3 eV too low, and that of an oxide of Al and Ti 1.5 eV too high. So a change in the barrier for electrons between insulators was no better than predicting none.", "caveats": ["By our own rule, a cell is partly crystallised if its cations' strongest Bragg peak is over half a perfect crystal's. Glassy ones have 0.15 to 0.4 of it, and some lie between.", "The hybrid's gaps of these glasses can miss those of real films by about 2 eV either way. Silica's is 9.9 eV against a measured 8.9 (Afanas'ev and Stesmans, 2000), and MgO's barriers on GaN are 2.3 eV for holes and 0.1 for electrons, against a measured 1.2 and 2.8 (Supardan and colleagues, 2019)."], "against_photoemission": "This very pair wasn't compared. In the check's Ga₂O₃ on GaN, the insulator's conduction edge over the channel's valence edge is 0.38 eV below one group's measured value, and the barrier for holes is within 0.1 eV of one group's measured value. This design may miss by another amount.", "quench_ps": 13.8, "partly_crystallised": false, "strongest_bragg_peak_of_the_cations": 0.194, "barriers_ev": {"electrons": 0.422, "holes": 1.58}, "r2scan_gap_at_one_k_point_ev": 2.368, "largest_force_left_ev_angstrom": 0.12, "structure_from_learned_potential": {"lattice_angstrom": [[9.567, 5.524, 0.0], [-9.567, 5.524, 0.0], [0.0, 0.0, 46.73]], "sites_fractional": [["Ga", 0.9946, 0.4968, 0.6026], ["Ga", 0.1687, 0.8358, 0.5988], ["Ga", 0.002, 0.0023, 0.5988], ["Ga", 0.1679, 0.3379, 0.5981], ["Ga", 0.3336, 0.6694, 0.5977], ["Ga", 0.3307, 0.1674, 0.601], ["Ga", 0.4991, 0.5004, 0.6001], ["Ga", 0.6712, 0.8386, 0.5997], ["Ga", 0.5022, 0.0035, 0.5997], ["Ga", 0.6642, 0.3342, 0.602], ["Ga", 0.8405, 0.671, 0.6023], ["Ga", 0.8342, 0.1682, 0.5998], ["N", 0.1616, 0.6636, 0.587], ["N", 0.3347, 0.0029, 0.5863], ["N", 0.1684, 0.1708, 0.5864], ["N", 0.3349, 0.5035, 0.5854], ["N", 0.502, 0.8369, 0.5863], ["N", 0.4973, 0.3332, 0.5869], ["N", 0.6706, 0.6678, 0.5879], ["N", 0.8368, 0.0041, 0.5854], ["N", 0.668, 0.1691, 0.5869], ["N", 0.8319, 0.5008, 0.588], ["N", 0.0022, 0.8349, 0.5863], ["N", 0.9998, 0.3361, 0.5865], ["Ga", 0.1649, 0.6653, 0.5449], ["Ga", 0.3337, 0.0008, 0.5447], ["Ga", 0.1674, 0.167, 0.5446], ["Ga", 0.334, 0.5003, 0.5441], ["Ga", 0.5009, 0.8344, 0.5446], ["Ga", 0.4997, 0.3331, 0.5453], ["Ga", 0.6677, 0.6667, 0.5456], ["Ga", 0.8338, 0.0008, 0.5444], ["Ga", 0.667, 0.1674, 0.5451], ["Ga", 0.8331, 0.5, 0.5458], ["Ga", 0.9996, 0.8329, 0.5447], ["Ga", 0.9996, 0.334, 0.5448], ["N", 0.0, 0.5, 0.5311], ["N", 0.1667, 0.8333, 0.5311], ["N", 0.0, 0.0, 0.5311], ["N", 0.1667, 0.3333, 0.5311], ["N", 0.3333, 0.6667, 0.5311], ["N", 0.3333, 0.1667, 0.5311], ["N", 0.5, 0.5, 0.5311], ["N", 0.6667, 0.8333, 0.5311], ["N", 0.5, 0.0, 0.5311], ["N", 0.6667, 0.3333, 0.5311], ["N", 0.8333, 0.6667, 0.5311], ["N", 0.8333, 0.1667, 0.5311], ["Ga", 0.0, 0.5, 0.4893], ["Ga", 0.1667, 0.8333, 0.4893], ["Ga", 0.0, 0.0, 0.4893], ["Ga", 0.1667, 0.3333, 0.4893], ["Ga", 0.3333, 0.6667, 0.4893], ["Ga", 0.3333, 0.1667, 0.4893], ["Ga", 0.5, 0.5, 0.4893], ["Ga", 0.6667, 0.8333, 0.4893], ["Ga", 0.5, 0.0, 0.4893], ["Ga", 0.6667, 0.3333, 0.4893], ["Ga", 0.8333, 0.6667, 0.4893], ["Ga", 0.8333, 0.1667, 0.4893], ["N", 0.1667, 0.6667, 0.4756], ["N", 0.3333, 1.0, 0.4756], ["N", 0.1667, 0.1667, 0.4756], ["N", 0.3333, 0.5, 0.4756], ["N", 0.5, 0.8333, 0.4756], ["N", 0.5, 0.3333, 0.4756], ["N", 0.6667, 0.6667, 0.4756], ["N", 0.8333, 1.0, 0.4756], ["N", 0.6667, 0.1667, 0.4756], ["N", 0.8333, 0.5, 0.4756], ["N", 0.0, 0.8333, 0.4756], ["N", 1.0, 0.3333, 0.4756], ["Ga", 0.1667, 0.6667, 0.4337], ["Ga", 0.3333, 1.0, 0.4337], ["Ga", 0.1667, 0.1667, 0.4337], ["Ga", 0.3333, 0.5, 0.4337], ["Ga", 0.5, 0.8333, 0.4337], ["Ga", 0.5, 0.3333, 0.4337], ["Ga", 0.6667, 0.6667, 0.4337], ["Ga", 0.8333, 1.0, 0.4337], ["Ga", 0.6667, 0.1667, 0.4337], ["Ga", 0.8333, 0.5, 0.4337], ["Ga", 0.0, 0.8333, 0.4337], ["Ga", 1.0, 0.3333, 0.4337], ["N", 0.0, 0.5, 0.42], ["N", 0.1667, 0.8333, 0.42], ["N", 0.0, 0.0, 0.42], ["N", 0.1667, 0.3333, 0.42], ["N", 0.3333, 0.6667, 0.42], ["N", 0.3333, 0.1667, 0.42], ["N", 0.5, 0.5, 0.42], ["N", 0.6667, 0.8333, 0.42], ["N", 0.5, 0.0, 0.42], ["N", 0.6667, 0.3333, 0.42], ["N", 0.8333, 0.6667, 0.42], ["N", 0.8333, 0.1667, 0.42], ["Ga", 0.0, 0.5, 0.3781], ["Ga", 0.1667, 0.8333, 0.3781], ["Ga", 0.0, 0.0, 0.3781], ["Ga", 0.1667, 0.3333, 0.3781], ["Ga", 0.3333, 0.6667, 0.3781], ["Ga", 0.3333, 0.1667, 0.3781], ["Ga", 0.5, 0.5, 0.3781], ["Ga", 0.6667, 0.8333, 0.3781], ["Ga", 0.5, 0.0, 0.3781], ["Ga", 0.6667, 0.3333, 0.3781], ["Ga", 0.8333, 0.6667, 0.3781], ["Ga", 0.8333, 0.1667, 0.3781], ["N", 0.1667, 0.6667, 0.3644], ["N", 0.3333, 1.0, 0.3644], ["N", 0.1667, 0.1667, 0.3644], ["N", 0.3333, 0.5, 0.3644], ["N", 0.5, 0.8333, 0.3644], ["N", 0.5, 0.3333, 0.3644], ["N", 0.6667, 0.6667, 0.3644], ["N", 0.8333, 1.0, 0.3644], ["N", 0.6667, 0.1667, 0.3644], ["N", 0.8333, 0.5, 0.3644], ["N", 0.0, 0.8333, 0.3644], ["N", 1.0, 0.3333, 0.3644], ["H", 0.3333, 1.0, 0.3426], ["H", 0.1667, 0.1667, 0.3426], ["H", 0.3333, 0.5, 0.3426], ["H", 0.5, 0.8333, 0.3426], ["H", 0.6667, 0.6667, 0.3426], ["H", 0.6667, 0.1667, 0.3426], ["H", 0.8333, 0.5, 0.3426], ["H", 0.0, 0.8333, 0.3426], ["H", 1.0, 0.3333, 0.3426], ["Ga", 0.0038, 0.4996, 0.9971], ["Ga", 0.167, 0.8313, 0.0005], ["Ga", 0.9984, 0.9938, 0.0016], ["Ga", 0.1666, 0.3318, 0.9998], ["Ga", 0.3323, 0.6613, 0.0024], ["Ga", 0.3341, 0.1667, 0.9976], ["Ga", 0.4999, 0.4979, 0.0017], ["Ga", 0.6641, 0.8286, 0.001], ["Ga", 0.5014, 0.0008, 0.0003], ["Ga", 0.6727, 0.329, 0.9987], ["Ga", 0.8319, 0.6622, 0.9975], ["Ga", 0.8329, 0.161, 0.0016], ["N", 0.1661, 0.6645, 0.0138], ["N", 0.3327, 0.0001, 0.0129], ["N", 0.1662, 0.1639, 0.013], ["N", 0.3313, 0.4942, 0.0151], ["N", 0.4991, 0.8325, 0.014], ["N", 0.5038, 0.3299, 0.0125], ["N", 0.669, 0.6649, 0.0141], ["N", 0.832, 0.9948, 0.0144], ["N", 0.669, 0.1645, 0.0146], ["N", 0.8371, 0.4985, 0.0122], ["N", 0.9991, 0.8277, 0.0138], ["N", 0.9993, 0.3317, 0.0129], ["Ga", 0.1658, 0.666, 0.0554], ["Ga", 0.3331, 0.0004, 0.055], ["Ga", 0.1673, 0.1666, 0.0551], ["Ga", 0.333, 0.4989, 0.0562], ["Ga", 0.5002, 0.8338, 0.0557], ["Ga", 0.5007, 0.3322, 0.0548], ["Ga", 0.668, 0.6667, 0.0555], ["Ga", 0.8331, 0.9993, 0.056], ["Ga", 0.667, 0.167, 0.0558], ["Ga", 0.8343, 0.5002, 0.0544], ["Ga", 0.9994, 0.8317, 0.0554], ["Ga", 0.0003, 0.3341, 0.055], ["N", 0.0, 0.5, 0.0693], ["N", 0.1667, 0.8333, 0.0693], ["N", 0.0, 0.0, 0.0693], ["N", 0.1667, 0.3333, 0.0693], ["N", 0.3333, 0.6667, 0.0693], ["N", 0.3333, 0.1667, 0.0693], ["N", 0.5, 0.5, 0.0693], ["N", 0.6667, 0.8333, 0.0693], ["N", 0.5, 0.0, 0.0693], ["N", 0.6667, 0.3333, 0.0693], ["N", 0.8333, 0.6667, 0.0693], ["N", 0.8333, 0.1667, 0.0693], ["Ga", 0.0, 0.5, 0.1112], ["Ga", 0.1667, 0.8333, 0.1112], ["Ga", 0.0, 0.0, 0.1112], ["Ga", 0.1667, 0.3333, 0.1112], ["Ga", 0.3333, 0.6667, 0.1112], ["Ga", 0.3333, 0.1667, 0.1112], ["Ga", 0.5, 0.5, 0.1112], ["Ga", 0.6667, 0.8333, 0.1112], ["Ga", 0.5, 0.0, 0.1112], ["Ga", 0.6667, 0.3333, 0.1112], ["Ga", 0.8333, 0.6667, 0.1112], ["Ga", 0.8333, 0.1667, 0.1112], ["N", 0.1667, 0.6667, 0.1249], ["N", 0.3333, 1.0, 0.1249], ["N", 0.1667, 0.1667, 0.1249], ["N", 0.3333, 0.5, 0.1249], ["N", 0.5, 0.8333, 0.1249], ["N", 0.5, 0.3333, 0.1249], ["N", 0.6667, 0.6667, 0.1249], ["N", 0.8333, 1.0, 0.1249], ["N", 0.6667, 0.1667, 0.1249], ["N", 0.8333, 0.5, 0.1249], ["N", 0.0, 0.8333, 0.1249], ["N", 1.0, 0.3333, 0.1249], ["Ga", 0.1667, 0.6667, 0.1667], ["Ga", 0.3333, 1.0, 0.1667], ["Ga", 0.1667, 0.1667, 0.1667], ["Ga", 0.3333, 0.5, 0.1667], ["Ga", 0.5, 0.8333, 0.1667], ["Ga", 0.5, 0.3333, 0.1667], ["Ga", 0.6667, 0.6667, 0.1667], ["Ga", 0.8333, 1.0, 0.1667], ["Ga", 0.6667, 0.1667, 0.1667], ["Ga", 0.8333, 0.5, 0.1667], ["Ga", 0.0, 0.8333, 0.1667], ["Ga", 1.0, 0.3333, 0.1667], ["N", 0.0, 0.5, 0.1804], ["N", 0.1667, 0.8333, 0.1804], ["N", 0.0, 0.0, 0.1804], ["N", 0.1667, 0.3333, 0.1804], ["N", 0.3333, 0.6667, 0.1804], ["N", 0.3333, 0.1667, 0.1804], ["N", 0.5, 0.5, 0.1804], ["N", 0.6667, 0.8333, 0.1804], ["N", 0.5, 0.0, 0.1804], ["N", 0.6667, 0.3333, 0.1804], ["N", 0.8333, 0.6667, 0.1804], ["N", 0.8333, 0.1667, 0.1804], ["Ga", 0.0, 0.5, 0.2223], ["Ga", 0.1667, 0.8333, 0.2223], ["Ga", 0.0, 0.0, 0.2223], ["Ga", 0.1667, 0.3333, 0.2223], ["Ga", 0.3333, 0.6667, 0.2223], ["Ga", 0.3333, 0.1667, 0.2223], ["Ga", 0.5, 0.5, 0.2223], ["Ga", 0.6667, 0.8333, 0.2223], ["Ga", 0.5, 0.0, 0.2223], ["Ga", 0.6667, 0.3333, 0.2223], ["Ga", 0.8333, 0.6667, 0.2223], ["Ga", 0.8333, 0.1667, 0.2223], ["N", 0.1667, 0.6667, 0.236], ["N", 0.3333, 1.0, 0.236], ["N", 0.1667, 0.1667, 0.236], ["N", 0.3333, 0.5, 0.236], ["N", 0.5, 0.8333, 0.236], ["N", 0.5, 0.3333, 0.236], ["N", 0.6667, 0.6667, 0.236], ["N", 0.8333, 1.0, 0.236], ["N", 0.6667, 0.1667, 0.236], ["N", 0.8333, 0.5, 0.236], ["N", 0.0, 0.8333, 0.236], ["N", 1.0, 0.3333, 0.236], ["H", 0.3333, 1.0, 0.2578], ["H", 0.1667, 0.1667, 0.2578], ["H", 0.3333, 0.5, 0.2578], ["H", 0.5, 0.8333, 0.2578], ["H", 0.6667, 0.6667, 0.2578], ["H", 0.6667, 0.1667, 0.2578], ["H", 0.8333, 0.5, 0.2578], ["H", 0.0, 0.8333, 0.2578], ["H", 1.0, 0.3333, 0.2578], ["O", 0.6969, 0.8634, 0.6378], ["Sr", 0.5485, 0.8426, 0.8892], ["O", 0.1764, 0.3649, 0.6381], ["Ga", 0.7472, 0.6402, 0.789], ["O", 0.334, 0.3127, 0.9051], ["O", 0.8198, 0.7051, 0.7053], ["O", 0.6029, 0.4978, 0.8079], ["O", 0.7776, 0.9258, 0.6915], ["Ga", 0.8161, 0.8867, 0.8251], ["O", 0.7895, 0.4278, 0.7062], ["O", 0.5023, 0.6131, 0.9084], ["O", 0.8286, 0.0955, 0.7498], ["Ga", 0.0163, 0.4505, 0.8196], ["O", 0.3732, 0.8096, 0.9224], ["Ga", 0.4751, 0.0892, 0.7722], ["Sr", 0.6528, 0.609, 0.8561], ["O", 0.4285, 0.144, 0.8064], ["Sr", 0.0921, 0.2429, 0.7253], ["O", 0.6385, 0.3193, 0.6403], ["O", 0.3972, 0.4714, 0.8527], ["O", 0.1931, 0.1783, 0.8101], ["O", 0.9914, 0.4566, 0.8586], ["O", 0.3354, 0.6759, 0.6377], ["O", 0.8386, 0.6628, 0.958], ["O", 0.214, 0.043, 0.8591], ["Ga", 0.5743, 0.1253, 0.8712], ["O", 0.3314, 0.5503, 0.6919], ["Ga", 0.4907, 0.1698, 0.6558], ["O", 0.3325, 0.649, 0.9631], ["O", 0.7568, 0.8136, 0.785], ["O", 0.6306, 0.8095, 0.839], ["Ga", 0.3228, 0.5601, 0.8311], ["O", 0.7018, 0.3295, 0.9594], ["O", 0.3338, 0.1851, 0.9582], ["O", 0.3465, 0.8125, 0.6922], ["O", 0.9094, 0.9035, 0.8576], ["O", 0.1824, 0.8319, 0.6387], ["Ga", 0.728, 0.5366, 0.723], ["Ga", 0.34, 0.8336, 0.6543], ["O", 0.8589, 0.7105, 0.8214], ["Ga", 0.9091, 0.8944, 0.7083], ["O", 0.1568, 0.3216, 0.9599], ["O", 0.3832, 0.7075, 0.8033], ["Ga", 0.5194, 0.8779, 0.8235], ["Sr", 0.6665, 0.6737, 0.6666], ["Sr", 0.6667, 0.3162, 0.8181], ["O", 0.853, 0.168, 0.6394], ["Ga", 0.994, 0.8146, 0.9442], ["O", 0.1568, 0.4064, 0.8169], ["Ga", 0.0506, 0.3663, 0.9351], ["Sr", 0.9363, 0.4613, 0.7531], ["O", 0.5277, 0.2666, 0.8704], ["Ga", 0.1609, 0.1147, 0.6662], ["O", 0.6575, 0.2237, 0.7632], ["Ga", 0.759, 0.1467, 0.7805], ["O", 0.4823, 0.0022, 0.64], ["O", 0.1496, 0.896, 0.7975], ["Ga", 0.9213, 0.4877, 0.6788], ["Ga", 0.8801, 0.9802, 0.7684], ["O", 0.5244, 0.0474, 0.9623], ["O", 0.745, 0.21, 0.8548], ["Ga", 0.1383, 0.6096, 0.8779], ["O", 0.2849, 0.4168, 0.75], ["Ga", 0.0414, 0.7443, 0.82], ["Sr", 0.5757, 0.4102, 0.9322], ["Ga", 0.9552, 0.0145, 0.8891], ["O", 0.8238, 0.1338, 0.9616], ["Ga", 0.7138, 0.1895, 0.9408], ["O", 0.4777, 0.5062, 0.6391], ["O", 0.174, 0.4743, 0.9056], ["Ga", 0.3333, 0.4816, 0.8899], ["Ga", 0.8536, 0.0118, 0.6557], ["O", 0.3095, 0.6442, 0.864], ["Ga", 0.0634, 0.2056, 0.8265], ["O", 0.3695, 0.1529, 0.7491], ["O", 0.0291, 0.5957, 0.7999], ["O", 0.158, 0.8203, 0.9601], ["O", 0.9712, 0.9619, 0.9621], ["Sr", 0.5808, 0.9679, 0.7158], ["Ga", 0.3613, 0.7304, 0.7629], ["O", 0.4014, 0.914, 0.7551], ["O", 0.1143, 0.7512, 0.8556], ["Ga", 0.4226, 0.2416, 0.7142], ["O", 0.8811, 0.3137, 0.7974], ["Ga", 0.9032, 0.2775, 0.8761], ["O", 1.0, 0.9787, 0.7418], ["O", 0.5902, 0.0954, 0.91], ["O", 0.8004, 0.5738, 0.7591], ["O", 0.5334, 0.4533, 0.7183], ["O", 0.0181, 0.1623, 0.6773], ["Ga", 0.2461, 0.0507, 0.8198], ["Ga", 0.4927, 0.6637, 0.9467], ["Ga", 0.8268, 0.9791, 0.945], ["O", 0.2708, 0.2293, 0.6961], ["O", 0.1898, 0.641, 0.742], ["O", 0.0085, 0.0018, 0.6381], ["O", 0.654, 0.8275, 0.9606], ["Ga", 0.202, 0.6858, 0.9413], ["O", 0.5985, 0.0136, 0.797], ["Ga", 0.0313, 0.7841, 0.6629], ["O", 0.0506, 0.5104, 0.958], ["Ga", 0.4148, 0.9861, 0.9306], ["Sr", 0.3872, 0.3403, 0.7843], ["O", 0.0419, 0.4207, 0.6942], ["Ga", 0.2089, 0.2117, 0.9377], ["Ga", 0.1463, 0.8718, 0.8863], ["O", 0.1067, 0.6954, 0.9083], ["O", 0.4932, 0.1479, 0.6941], ["O", 0.5001, 0.5169, 0.9632], ["O", 0.8691, 0.6811, 0.6421], ["Ga", 0.4169, 0.5364, 0.7263], ["O", 0.7835, 0.9533, 0.9075], ["O", 0.0741, 0.9344, 0.6872], ["Ga", 0.2088, 0.6283, 0.7027], ["O", 0.9993, 0.1904, 0.863], ["O", 0.0608, 0.6682, 0.6881], ["Ga", 0.332, 0.5168, 0.6536], ["O", 0.3057, 0.0228, 0.9065], ["Sr", 0.1776, 0.8932, 0.7417], ["Ga", 0.3447, 0.179, 0.8826], ["O", 0.4908, 0.7171, 0.7395], ["O", 0.88, 0.293, 0.915], ["O", 0.0488, 0.1484, 0.9176], ["O", 0.4723, 0.954, 0.8539], ["O", 0.3175, 0.1496, 0.6412], ["O", 0.0078, 0.8784, 0.9073], ["O", 0.97, 0.4546, 0.6423], ["Ga", 0.0116, 0.3132, 0.6588], ["O", 0.9051, 0.0644, 0.8054]]}, "structure_after_r2scan": {"lattice_angstrom": [[9.567, 5.524, 0.0], [-9.567, 5.524, 0.0], [0.0, 0.0, 46.73]], "sites_fractional": [["Ga", 0.9936, 0.4971, 0.6028], ["Ga", 0.168, 0.8362, 0.5992], ["Ga", 0.001, 0.0025, 0.5994], ["Ga", 0.1671, 0.3388, 0.5985], ["Ga", 0.333, 0.6703, 0.598], ["Ga", 0.3295, 0.1675, 0.6015], ["Ga", 0.498, 0.501, 0.6005], ["Ga", 0.6705, 0.8391, 0.6001], ["Ga", 0.5017, 0.0047, 0.6], ["Ga", 0.6638, 0.335, 0.6023], ["Ga", 0.8399, 0.6713, 0.6028], ["Ga", 0.8333, 0.1685, 0.6], ["N", 0.1611, 0.6644, 0.5872], ["N", 0.3339, 0.0035, 0.5864], ["N", 0.1675, 0.1713, 0.5868], ["N", 0.3342, 0.5043, 0.5857], ["N", 0.5016, 0.8378, 0.5866], ["N", 0.4963, 0.3336, 0.5873], ["N", 0.67, 0.6682, 0.5882], ["N", 0.8362, 0.0045, 0.5856], ["N", 0.6675, 0.17, 0.5871], ["N", 0.8314, 0.5014, 0.5881], ["N", 0.0017, 0.8356, 0.5866], ["N", 0.9989, 0.3365, 0.5866], ["Ga", 0.1648, 0.6655, 0.5451], ["Ga", 0.3336, 0.0009, 0.5448], ["Ga", 0.1673, 0.1672, 0.5449], ["Ga", 0.334, 0.5004, 0.5443], ["Ga", 0.5009, 0.8346, 0.5447], ["Ga", 0.4996, 0.3332, 0.5455], ["Ga", 0.6677, 0.6667, 0.5458], ["Ga", 0.8338, 0.0009, 0.5445], ["Ga", 0.6669, 0.1675, 0.5452], ["Ga", 0.833, 0.5002, 0.5459], ["Ga", 0.9995, 0.833, 0.5449], ["Ga", 0.9995, 0.3341, 0.5449], ["N", 0.0, 0.5, 0.5311], ["N", 0.1667, 0.8333, 0.5311], ["N", 0.0, 0.0, 0.5311], ["N", 0.1667, 0.3333, 0.5311], ["N", 0.3333, 0.6667, 0.5311], ["N", 0.3333, 0.1667, 0.5311], ["N", 0.5, 0.5, 0.5311], ["N", 0.6667, 0.8333, 0.5311], ["N", 0.5, 0.0, 0.5311], ["N", 0.6667, 0.3333, 0.5311], ["N", 0.8333, 0.6667, 0.5311], ["N", 0.8333, 0.1667, 0.5311], ["Ga", 0.0, 0.5, 0.4893], ["Ga", 0.1667, 0.8333, 0.4893], ["Ga", 0.0, 0.0, 0.4893], ["Ga", 0.1667, 0.3333, 0.4893], ["Ga", 0.3333, 0.6667, 0.4893], ["Ga", 0.3333, 0.1667, 0.4893], ["Ga", 0.5, 0.5, 0.4893], ["Ga", 0.6667, 0.8333, 0.4893], ["Ga", 0.5, 0.0, 0.4893], ["Ga", 0.6667, 0.3333, 0.4893], ["Ga", 0.8333, 0.6667, 0.4893], ["Ga", 0.8333, 0.1667, 0.4893], ["N", 0.1667, 0.6667, 0.4756], ["N", 0.3333, 1.0, 0.4756], ["N", 0.1667, 0.1667, 0.4756], ["N", 0.3333, 0.5, 0.4756], ["N", 0.5, 0.8333, 0.4756], ["N", 0.5, 0.3333, 0.4756], ["N", 0.6667, 0.6667, 0.4756], ["N", 0.8333, 1.0, 0.4756], ["N", 0.6667, 0.1667, 0.4756], ["N", 0.8333, 0.5, 0.4756], ["N", 0.0, 0.8333, 0.4756], ["N", 1.0, 0.3333, 0.4756], ["Ga", 0.1667, 0.6667, 0.4337], ["Ga", 0.3333, 1.0, 0.4337], ["Ga", 0.1667, 0.1667, 0.4337], ["Ga", 0.3333, 0.5, 0.4337], ["Ga", 0.5, 0.8333, 0.4337], ["Ga", 0.5, 0.3333, 0.4337], ["Ga", 0.6667, 0.6667, 0.4337], ["Ga", 0.8333, 1.0, 0.4337], ["Ga", 0.6667, 0.1667, 0.4337], ["Ga", 0.8333, 0.5, 0.4337], ["Ga", 0.0, 0.8333, 0.4337], ["Ga", 1.0, 0.3333, 0.4337], ["N", 0.0, 0.5, 0.42], ["N", 0.1667, 0.8333, 0.42], ["N", 0.0, 0.0, 0.42], ["N", 0.1667, 0.3333, 0.42], ["N", 0.3333, 0.6667, 0.42], ["N", 0.3333, 0.1667, 0.42], ["N", 0.5, 0.5, 0.42], ["N", 0.6667, 0.8333, 0.42], ["N", 0.5, 0.0, 0.42], ["N", 0.6667, 0.3333, 0.42], ["N", 0.8333, 0.6667, 0.42], ["N", 0.8333, 0.1667, 0.42], ["Ga", 0.0, 0.5, 0.3781], ["Ga", 0.1667, 0.8333, 0.3781], ["Ga", 0.0, 0.0, 0.3781], ["Ga", 0.1667, 0.3333, 0.3781], ["Ga", 0.3333, 0.6667, 0.3781], ["Ga", 0.3333, 0.1667, 0.3781], ["Ga", 0.5, 0.5, 0.3781], ["Ga", 0.6667, 0.8333, 0.3781], ["Ga", 0.5, 0.0, 0.3781], ["Ga", 0.6667, 0.3333, 0.3781], ["Ga", 0.8333, 0.6667, 0.3781], ["Ga", 0.8333, 0.1667, 0.3781], ["N", 0.1667, 0.6667, 0.3644], ["N", 0.3333, 1.0, 0.3644], ["N", 0.1667, 0.1667, 0.3644], ["N", 0.3333, 0.5, 0.3644], ["N", 0.5, 0.8333, 0.3644], ["N", 0.5, 0.3333, 0.3644], ["N", 0.6667, 0.6667, 0.3644], ["N", 0.8333, 1.0, 0.3644], ["N", 0.6667, 0.1667, 0.3644], ["N", 0.8333, 0.5, 0.3644], ["N", 0.0, 0.8333, 0.3644], ["N", 1.0, 0.3333, 0.3644], ["H", 0.3333, 1.0, 0.3426], ["H", 0.1667, 0.1667, 0.3426], ["H", 0.3333, 0.5, 0.3426], ["H", 0.5, 0.8333, 0.3426], ["H", 0.6667, 0.6667, 0.3426], ["H", 0.6667, 0.1667, 0.3426], ["H", 0.8333, 0.5, 0.3426], ["H", 0.0, 0.8333, 0.3426], ["H", 1.0, 0.3333, 0.3426], ["Ga", 0.0041, 0.5012, 0.9978], ["Ga", 0.1663, 0.8323, 0.0008], ["Ga", 0.998, 0.9945, 0.0019], ["Ga", 0.1658, 0.3321, 0.9996], ["Ga", 0.3334, 0.6632, 0.0016], ["Ga", 0.3315, 0.1648, 0.9978], ["Ga", 0.4999, 0.4977, 0.0012], ["Ga", 0.6661, 0.8313, 0.0], ["Ga", 0.5015, 0.0024, 0.0006], ["Ga", 0.6712, 0.3299, 0.9988], ["Ga", 0.8323, 0.6637, 0.998], ["Ga", 0.8324, 0.162, 0.0016], ["N", 0.1676, 0.666, 0.0138], ["N", 0.3324, 1.0, 0.0133], ["N", 0.1652, 0.1648, 0.0133], ["N", 0.3317, 0.4954, 0.0145], ["N", 0.5004, 0.8338, 0.0137], ["N", 0.502, 0.3295, 0.0124], ["N", 0.6687, 0.6662, 0.0138], ["N", 0.8321, 0.9963, 0.0144], ["N", 0.6693, 0.1662, 0.0147], ["N", 0.8368, 0.4997, 0.0124], ["N", 0.9986, 0.8284, 0.0141], ["N", 0.9992, 0.3326, 0.0129], ["Ga", 0.1662, 0.6663, 0.0555], ["Ga", 0.3331, 0.0004, 0.0552], ["Ga", 0.1671, 0.1669, 0.0552], ["Ga", 0.333, 0.4991, 0.0559], ["Ga", 0.5004, 0.8339, 0.0555], ["Ga", 0.5004, 0.3323, 0.0547], ["Ga", 0.6678, 0.667, 0.0553], ["Ga", 0.8328, 0.9993, 0.0559], ["Ga", 0.667, 0.1672, 0.0558], ["Ga", 0.8341, 0.5003, 0.0545], ["Ga", 0.9993, 0.8319, 0.0556], ["Ga", 0.0002, 0.334, 0.0551], ["N", 0.0, 0.5, 0.0693], ["N", 0.1667, 0.8333, 0.0693], ["N", 0.0, 0.0, 0.0693], ["N", 0.1667, 0.3333, 0.0693], ["N", 0.3333, 0.6667, 0.0693], ["N", 0.3333, 0.1667, 0.0693], ["N", 0.5, 0.5, 0.0693], ["N", 0.6667, 0.8333, 0.0693], ["N", 0.5, 0.0, 0.0693], ["N", 0.6667, 0.3333, 0.0693], ["N", 0.8333, 0.6667, 0.0693], ["N", 0.8333, 0.1667, 0.0693], ["Ga", 0.0, 0.5, 0.1112], ["Ga", 0.1667, 0.8333, 0.1112], ["Ga", 0.0, 0.0, 0.1112], ["Ga", 0.1667, 0.3333, 0.1112], ["Ga", 0.3333, 0.6667, 0.1112], ["Ga", 0.3333, 0.1667, 0.1112], ["Ga", 0.5, 0.5, 0.1112], ["Ga", 0.6667, 0.8333, 0.1112], ["Ga", 0.5, 0.0, 0.1112], ["Ga", 0.6667, 0.3333, 0.1112], ["Ga", 0.8333, 0.6667, 0.1112], ["Ga", 0.8333, 0.1667, 0.1112], ["N", 0.1667, 0.6667, 0.1249], ["N", 0.3333, 1.0, 0.1249], ["N", 0.1667, 0.1667, 0.1249], ["N", 0.3333, 0.5, 0.1249], ["N", 0.5, 0.8333, 0.1249], ["N", 0.5, 0.3333, 0.1249], ["N", 0.6667, 0.6667, 0.1249], ["N", 0.8333, 1.0, 0.1249], ["N", 0.6667, 0.1667, 0.1249], ["N", 0.8333, 0.5, 0.1249], ["N", 0.0, 0.8333, 0.1249], ["N", 1.0, 0.3333, 0.1249], ["Ga", 0.1667, 0.6667, 0.1667], ["Ga", 0.3333, 1.0, 0.1667], ["Ga", 0.1667, 0.1667, 0.1667], ["Ga", 0.3333, 0.5, 0.1667], ["Ga", 0.5, 0.8333, 0.1667], ["Ga", 0.5, 0.3333, 0.1667], ["Ga", 0.6667, 0.6667, 0.1667], ["Ga", 0.8333, 1.0, 0.1667], ["Ga", 0.6667, 0.1667, 0.1667], ["Ga", 0.8333, 0.5, 0.1667], ["Ga", 0.0, 0.8333, 0.1667], ["Ga", 1.0, 0.3333, 0.1667], ["N", 0.0, 0.5, 0.1804], ["N", 0.1667, 0.8333, 0.1804], ["N", 0.0, 0.0, 0.1804], ["N", 0.1667, 0.3333, 0.1804], ["N", 0.3333, 0.6667, 0.1804], ["N", 0.3333, 0.1667, 0.1804], ["N", 0.5, 0.5, 0.1804], ["N", 0.6667, 0.8333, 0.1804], ["N", 0.5, 0.0, 0.1804], ["N", 0.6667, 0.3333, 0.1804], ["N", 0.8333, 0.6667, 0.1804], ["N", 0.8333, 0.1667, 0.1804], ["Ga", 0.0, 0.5, 0.2223], ["Ga", 0.1667, 0.8333, 0.2223], ["Ga", 0.0, 0.0, 0.2223], ["Ga", 0.1667, 0.3333, 0.2223], ["Ga", 0.3333, 0.6667, 0.2223], ["Ga", 0.3333, 0.1667, 0.2223], ["Ga", 0.5, 0.5, 0.2223], ["Ga", 0.6667, 0.8333, 0.2223], ["Ga", 0.5, 0.0, 0.2223], ["Ga", 0.6667, 0.3333, 0.2223], ["Ga", 0.8333, 0.6667, 0.2223], ["Ga", 0.8333, 0.1667, 0.2223], ["N", 0.1667, 0.6667, 0.236], ["N", 0.3333, 1.0, 0.236], ["N", 0.1667, 0.1667, 0.236], ["N", 0.3333, 0.5, 0.236], ["N", 0.5, 0.8333, 0.236], ["N", 0.5, 0.3333, 0.236], ["N", 0.6667, 0.6667, 0.236], ["N", 0.8333, 1.0, 0.236], ["N", 0.6667, 0.1667, 0.236], ["N", 0.8333, 0.5, 0.236], ["N", 0.0, 0.8333, 0.236], ["N", 1.0, 0.3333, 0.236], ["H", 0.3333, 1.0, 0.2578], ["H", 0.1667, 0.1667, 0.2578], ["H", 0.3333, 0.5, 0.2578], ["H", 0.5, 0.8333, 0.2578], ["H", 0.6667, 0.6667, 0.2578], ["H", 0.6667, 0.1667, 0.2578], ["H", 0.8333, 0.5, 0.2578], ["H", 0.0, 0.8333, 0.2578], ["H", 1.0, 0.3333, 0.2578], ["O", 0.6974, 0.8639, 0.6383], ["Sr", 0.5363, 0.8513, 0.891], ["O", 0.1744, 0.3701, 0.6383], ["Ga", 0.7485, 0.6428, 0.7921], ["O", 0.3236, 0.3143, 0.9064], ["O", 0.8119, 0.7098, 0.7074], ["O", 0.5812, 0.5158, 0.8071], ["O", 0.7763, 0.9324, 0.6923], ["Ga", 0.7943, 0.9198, 0.8275], ["O", 0.7875, 0.4372, 0.7069], ["O", 0.5037, 0.6203, 0.9085], ["O", 0.8194, 0.0967, 0.7524], ["Ga", 0.0176, 0.4578, 0.8197], ["O", 0.3638, 0.8258, 0.9237], ["Ga", 0.4704, 0.0936, 0.7742], ["Sr", 0.6494, 0.6255, 0.8554], ["O", 0.4164, 0.1481, 0.8077], ["Sr", 0.0845, 0.2462, 0.7253], ["O", 0.6386, 0.3217, 0.6407], ["O", 0.3904, 0.4736, 0.8542], ["O", 0.167, 0.1668, 0.8073], ["O", 0.9944, 0.4613, 0.8591], ["O", 0.3352, 0.6796, 0.6381], ["O", 0.8374, 0.6611, 0.9581], ["O", 0.1998, 0.0542, 0.8594], ["Ga", 0.5693, 0.1376, 0.8716], ["O", 0.3268, 0.5528, 0.6925], ["Ga", 0.4898, 0.1732, 0.6564], ["O", 0.3357, 0.652, 0.9623], ["O", 0.7847, 0.8279, 0.7915], ["O", 0.6142, 0.8253, 0.8409], ["Ga", 0.321, 0.5659, 0.8322], ["O", 0.7013, 0.3343, 0.9596], ["O", 0.3116, 0.1592, 0.9587], ["O", 0.3475, 0.8172, 0.6923], ["O", 0.8883, 0.8922, 0.8554], ["O", 0.1822, 0.8357, 0.6391], ["Ga", 0.7229, 0.5408, 0.725], ["Ga", 0.3404, 0.8377, 0.6546], ["O", 0.8451, 0.6354, 0.8243], ["Ga", 0.905, 0.8985, 0.7097], ["O", 0.1512, 0.3187, 0.9597], ["O", 0.3776, 0.7122, 0.8044], ["Ga", 0.4963, 0.8846, 0.8251], ["Sr", 0.6662, 0.6749, 0.6673], ["Sr", 0.6636, 0.3401, 0.8193], ["O", 0.8511, 0.169, 0.6396], ["Ga", 0.992, 0.8164, 0.9439], ["O", 0.1554, 0.4079, 0.8185], ["Ga", 0.05, 0.3738, 0.9356], ["Sr", 0.9374, 0.4702, 0.7537], ["O", 0.5215, 0.2772, 0.8707], ["Ga", 0.159, 0.117, 0.667], ["O", 0.6512, 0.2291, 0.7649], ["Ga", 0.7546, 0.1558, 0.7833], ["O", 0.4818, 0.0061, 0.6402], ["O", 0.1287, 0.8934, 0.799], ["Ga", 0.9174, 0.4909, 0.6791], ["Ga", 0.883, 0.9915, 0.7711], ["O", 0.5232, 0.053, 0.9628], ["O", 0.741, 0.2214, 0.8556], ["Ga", 0.139, 0.6167, 0.8782], ["O", 0.274, 0.421, 0.7504], ["Ga", 0.0378, 0.7346, 0.8206], ["Sr", 0.6369, 0.4671, 0.9309], ["Ga", 0.9454, 0.0066, 0.8877], ["O", 0.8204, 0.1352, 0.9615], ["Ga", 0.7079, 0.1903, 0.9411], ["O", 0.4764, 0.5098, 0.6396], ["O", 0.1745, 0.4811, 0.9064], ["Ga", 0.3327, 0.4832, 0.8916], ["Ga", 0.8523, 0.0142, 0.6563], ["O", 0.311, 0.6561, 0.8643], ["Ga", 0.0608, 0.213, 0.8277], ["O", 0.3641, 0.1541, 0.75], ["O", 0.069, 0.6125, 0.7991], ["O", 0.1517, 0.8203, 0.9607], ["O", 0.9658, 0.9563, 0.9628], ["Sr", 0.5778, 0.9719, 0.7179], ["Ga", 0.3522, 0.732, 0.7642], ["O", 0.3941, 0.9165, 0.7572], ["O", 0.1231, 0.7619, 0.8559], ["Ga", 0.4192, 0.2434, 0.7152], ["O", 0.8719, 0.3309, 0.7984], ["Ga", 0.8998, 0.2824, 0.8765], ["O", 0.9952, 0.9855, 0.7431], ["O", 0.5821, 0.1061, 0.9106], ["O", 0.7996, 0.5807, 0.7608], ["O", 0.5274, 0.4555, 0.7206], ["O", 0.0178, 0.1664, 0.6773], ["Ga", 0.2315, 0.0512, 0.8201], ["Ga", 0.4976, 0.665, 0.9471], ["Ga", 0.8396, 0.9932, 0.9429], ["O", 0.2676, 0.2308, 0.6969], ["O", 0.1858, 0.648, 0.7417], ["O", 0.0072, 0.0021, 0.6387], ["O", 0.6585, 0.8303, 0.9598], ["Ga", 0.2001, 0.691, 0.9414], ["O", 0.5907, 0.0215, 0.7993], ["Ga", 0.0314, 0.7896, 0.6632], ["O", 0.0514, 0.5153, 0.9587], ["Ga", 0.4051, 0.0026, 0.9321], ["Sr", 0.3735, 0.3402, 0.7844], ["O", 0.0342, 0.4207, 0.6945], ["Ga", 0.2027, 0.207, 0.9378], ["Ga", 0.1439, 0.8764, 0.8865], ["O", 0.0982, 0.6948, 0.9087], ["O", 0.4927, 0.1533, 0.6947], ["O", 0.5046, 0.515, 0.9624], ["O", 0.8686, 0.6829, 0.6427], ["Ga", 0.4109, 0.54, 0.7274], ["O", 0.7756, 0.9515, 0.9064], ["O", 0.0691, 0.936, 0.6883], ["Ga", 0.2071, 0.635, 0.7027], ["O", 0.9887, 0.1849, 0.864], ["O", 0.0593, 0.671, 0.688], ["Ga", 0.3303, 0.52, 0.6541], ["O", 0.295, 0.0307, 0.9064], ["Sr", 0.1698, 0.8956, 0.7444], ["Ga", 0.3383, 0.1878, 0.8824], ["O", 0.4847, 0.7198, 0.7412], ["O", 0.8794, 0.2959, 0.9155], ["O", 0.0336, 0.1311, 0.9191], ["O", 0.4578, 0.9651, 0.8557], ["O", 0.3165, 0.153, 0.6418], ["O", 0.9937, 0.869, 0.9061], ["O", 0.9661, 0.4561, 0.6424], ["Ga", 0.0089, 0.3165, 0.659], ["O", 0.8891, 0.0881, 0.8069]]}, "definitions": "The barrier for holes is the channel's valence edge less the insulator's, and that for electrons is the insulator's conduction edge less the channel's. By our own rule, the glass's valence edge passes over one filled level for every 20 anions, which in oxides usually puts it 0.2 to 0.7 eV under the highest, and with nitrogen can put it further. Its conduction edge passes over up to as many empty levels that are spread over fewer than ten atoms.", "run_times": ["r²SCAN and HSE06 on the channel's crystal (4 atoms): 11 s on 16 vCPUs (Intel Xeon).", "melt, quench and vibrations of the glass with PET-MAD, 6 runs (120 atoms): 3,420 to 3,560 s each on 4 vCPUs (AMD EPYC).", "r²SCAN relaxation of the glass in the DFT code, 6 runs (120 atoms): 211 to 1,237 s each on 16 vCPUs (AMD EPYC).", "levels of the glass in the DFT code, once with HSE06 and twice with dielectric-dependent PBE0, 6 runs (120 atoms): 498 to 1,607 s each on 16 vCPUs (AMD EPYC, Intel Xeon).", "melt and quench of the insulator on the channel with PET-MAD, 10 runs (297 atoms): 1,267 to 2,185 s each on 16 vCPUs (AMD EPYC).", "r²SCAN relaxation of the stack in the DFT code, 10 runs (387 atoms): 347 to 1,345 s each on 16 vCPUs (AMD EPYC, Intel Xeon)."]}